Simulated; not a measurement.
{"formula": "Ca3Cu4Sn4", "space_group": "C2/m", "property": "orbital make-up of the electronic states", "method": {"name": "r²SCAN, with Löwdin's projections of the states", "program": "our DFT code", "known_error": "In our tests on 61 crystals, our DFT code and VASP agreed within 0.05 eV on a centre and 1 point on a share nine times in ten, but another choice of orbitals often changes a share by 10 to 60% of itself, and typically moves a centre by 0.1 eV, or by 0.3 for an early metal's d and 0.7 for a metal's p."}, "notes": ["Our DFT code projects the states on free atoms' orbitals, made orthogonal by Löwdin's method, and our own script averages over energy, so counts and shares are approximate.", "A shell's centre is the mean energy of the middle 80% of its filled states, over all its element's atoms, and its marks are the means around their 10% and 90% points. Its count includes its share of the bonds, so a formally empty shell has one too.", "Energies are from the Fermi level, and states are counted down to −12 eV, or −17 for Sn 5s and Sn 5p. A shell may have gaps between its marks, so its centre is a mean and needn't be a level. Weight in a distant band can pull a mark far out, and the centre too.", "Densities of states are of both spins, and are converged to about 5%, except beside narrow peaks and in dips. Those at the Fermi level are averaged over about 0.1 eV, so beside a steep edge they take in its tail.", "The rest of the states lies in shells that aren't named, such as most elements' outer s, or in no orbital, as between the atoms. Most metals' empty p shells aren't projected on, so their neighbours' counts and shares take in part of that weight.", "The empty d shell of Ca is projected on for the shares, and not for the counts.", "The d shell of Ca is wide enough to take in part of the neighbours' states, so its weight at the Fermi level can be too high.", "These states are calculated without spin–orbit coupling, which would split Sn 5p."], "structure": {"cell": {"a": 25.913, "b": 4.262, "c": 4.548, "beta": 96.59}, "sites": [["Ca", "2a", 0, 0, 0], ["Ca", "4i", 0.1529, 0, 0.6375], ["Cu", "4i", 0.2515, 0, 0.3265], ["Cu", "4i", 0.4014, 0, 0.9333], ["Sn", "4i", 0.3017, 0, 0.8517], ["Sn", "4i", 0.4447, 0, 0.4629]], "relaxed_in": "r²SCAN", "starting_structure": "a calculated one from the Alexandria database"}, "values": {"filled_shells": {"Cu 3d": {"electrons_per_atom": 9.8, "centre_eV": -3.16, "lower_mark_eV": -3.9, "upper_mark_eV": -2.4}, "Sn 5s": {"electrons_per_atom": 1.6, "centre_eV": -7.54, "lower_mark_eV": -9.1, "upper_mark_eV": -2.8}, "Sn 5p": {"electrons_per_atom": 3.6, "centre_eV": -2.44, "lower_mark_eV": -5.0, "upper_mark_eV": -0.5}}, "states_at_the_fermi_level_per_eV_per_atom": 0.45, "mean_states_per_eV_per_atom_in_ranges_from_the_fermi_level": {"−1.5 to 0 eV": 0.47, "−0.3 to 0 eV": 0.42, "0 to 0.3 eV": 0.42, "0 to 1.5 eV": 0.34}, "shares_at_the_fermi_level_percent": {"Sn 5p": 53, "Ca 3d": 24, "Cu 3d": 9, "Sn 5s": 2, "the rest": 12}, "states_at_the_fermi_level_per_eV_per_atom_of_its_element": {"Ca 3d": 0.39, "Cu 3d": 0.11, "Sn 5s": 0.03, "Sn 5p": 0.65}}, "ground_state": {"method": "r²SCAN", "program": "our DFT code", "energy_above_hull_meV_per_atom": 46, "magnetic_order": "none"}, "notes_on_the_results": {"notes": ["Within 1.5 eV of the Fermi level the density of states, per eV and atom and averaged over about 0.1 eV, is highest (0.53) at −1.20 eV. Within 1.5 eV of the Fermi level it is lowest (0.26) at +1.20 eV.", "The remaining notes are on the crystal's structure and ground state.", "Another structure of this formula, one from Alexandria in space group Immm, lies 7 meV per atom below the crystal."]}, "run_times": {"this_property": ["Our DFT code, r²SCAN single point with density of states, 2 runs (11 atoms, 648 k-points, 3,840-point k-mesh for the density of states): 2.0 to 4.2 min each on 16 vCPUs.", "Of these, the runs added for the analysis of the shells (methods run: r²SCAN) used 67 vCPU-minutes.", "Of these, the runs added for the analysis of the Fermi level (methods run: r²SCAN) used 32 vCPU-minutes.", "A calculation may also rest on runs that weren't added for it."]}}